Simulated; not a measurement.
{"formula": "BaHf4N6", "space_group": "Cmcm", "property": "elastic stiffness", "method": {"name": "r²SCAN, from the stresses under strains of about 1% with the atoms relaxed, at 0 K", "program": "dft", "known_error": "In our tests of r²SCAN on semiconductors and insulators without moments, the bulk modulus was typically 6% from the measured one (167 crystals), and the shear modulus 4%, mostly too high (57)."}, "notes": ["The constants are the independent ones, in Voigt's notation, with x along a and y in the plane of a and b.", "The first three moduli are a polycrystal's, as Hill's means of Reuss's and Voigt's bounds, and they give the sound speeds and the Debye temperature. The hydrostatic bulk modulus is a single crystal's, in the limit of zero pressure. The minimum conductivity is Cahill's estimate of what vibrations alone would carry in the same solid fully disordered, at high temperature, and isn't the crystal's.", "An elastically stable crystal can still have unstable vibrations.", "The values leave out spin–orbit coupling."], "values": {"bulk_modulus_GPa": 193, "shear_modulus_GPa": 110, "young_modulus_GPa": 278, "poisson_ratio": 0.26, "elastically_stable": true, "elastic_constants_GPa": {"C11": 423, "C12": 83.6, "C13": 106, "C22": 381, "C23": 129, "C33": 299, "C44": 123, "C55": 87.0, "C66": 94.4}, "density_g_per_cm3": 10.4, "hydrostatic_bulk_modulus_GPa": 192, "bulk_modulus_bounds_GPa": [192, 193], "shear_modulus_bounds_GPa": [107, 113], "universal_anisotropy_index": 0.27, "bulk_over_shear_modulus": 1.75, "young_moduli_along_x_y_z_GPa": [381, 322, 241], "linear_compressibilities_along_x_y_z_per_TPa": [1.52, 1.57, 2.13], "longitudinal_sound_speed_km_per_s": 5.71, "transverse_sound_speed_km_per_s": 3.25, "mean_sound_speed_km_per_s": 3.62, "debye_temperature_K": 452, "minimum_lattice_thermal_conductivity_W_per_m_K": 1.2}, "structure": {"cell": {"a": 3.228, "b": 10.766, "c": 17.15}, "sites": [["Ba", "4c", 0, 0.1504, 0.25], ["Hf", "8f", 0, 0.1019, 0.6364], ["Hf", "8f", 0, 0.369, 0.5451], ["N", "4a", 0, 0, 0], ["N", "4c", 0, 0.8457, 0.25], ["N", "8f", 0, 0.2634, 0.0783], ["N", "8f", 0, 0.4766, 0.6432]], "relaxed_in": "r²SCAN", "starting_structure": "a calculated one from the Alexandria database"}, "ground_state": {"method": "r²SCAN", "program": "dft", "energy_above_hull_meV_per_atom": 16, "magnetic_order": "none"}, "notes_on_the_results": {"notes": ["The remaining notes are on the crystal's structure and ground state.", "At its size, the gap in r²SCAN is typically 20 to 40% too narrow, by our tests, and can be under half the real one."]}, "run_times": {"this_property": ["r²SCAN relaxation in a fixed cell for the elastic constants, 7 runs (22 atoms, 216 k-points): from 79 s (5 steps) to 7.3 min (6 steps) on 4 vCPUs, summing to 23 min."]}}